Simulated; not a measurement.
{"formula": "Ca(SCN)2", "space_group": "C2/c", "property": "elastic stiffness", "method": {"name": "r²SCAN, from the stresses under strains of about 1% with the atoms relaxed, at 0 K", "program": "dft", "known_error": "In our tests of r²SCAN on semiconductors and insulators without moments, the bulk modulus was typically 6% from the measured one (167 crystals), and the shear modulus 4%, mostly too high (57)."}, "notes": ["The constants are the independent ones, in Voigt's notation, with x along a and y in the plane of a and b.", "The first three moduli are a polycrystal's, as Hill's means of Reuss's and Voigt's bounds, and they give the sound speeds and the Debye temperature. The hydrostatic bulk modulus is a single crystal's, in the limit of zero pressure. The minimum conductivity is Cahill's estimate of what vibrations alone would carry in the same solid fully disordered, at high temperature, and isn't the crystal's.", "An elastically stable crystal can still have unstable vibrations.", "The remaining notes are on the crystal's structure and ground state.", "The gap in r²SCAN is typically 20 to 30% too narrow, by our tests."], "values": {"bulk_modulus_GPa": 32.6, "shear_modulus_GPa": 18.9, "young_modulus_GPa": 47.5, "poisson_ratio": 0.26, "elastically_stable": true, "elastic_constants_GPa": {"C11": 39.3, "C12": 29.2, "C13": 20.5, "C22": 61.6, "C23": 25.6, "C33": 64.4, "C44": 25.5, "C55": 18.4, "C66": 31.0, "C15": -7.4, "C25": -10.5, "C35": -5.0, "C46": -9.9}, "density_g_per_cm3": 2.14, "hydrostatic_bulk_modulus_GPa": 30.0, "bulk_modulus_bounds_GPa": [30.0, 35.1], "shear_modulus_bounds_GPa": [16.8, 21.0], "universal_anisotropy_index": 1.4, "bulk_over_shear_modulus": 1.72, "young_moduli_along_x_y_z_GPa": [23.8, 36.6, 51.0], "linear_compressibilities_along_x_y_z_per_TPa": [19.3, 6.03, 8.03], "longitudinal_sound_speed_km_per_s": 5.19, "transverse_sound_speed_km_per_s": 2.97, "mean_sound_speed_km_per_s": 3.3, "debye_temperature_K": 380, "minimum_lattice_thermal_conductivity_W_per_m_K": 0.93}, "structure": {"cell": {"a": 9.754, "b": 6.404, "c": 7.761, "beta": 90.29}, "sites": [["Ca", "4e", 0, 0.0883, 0.25], ["C", "8f", 0.1162, 0.3599, 0.8979], ["N", "8f", 0.0566, 0.2128, 0.95], ["S", "8f", 0.2006, 0.4426, 0.3233]], "relaxed_in": "r²SCAN", "starting_structure": "a measured one from the Crystallography Open Database"}, "ground_state": {"method": "r²SCAN", "program": "dft", "energy_above_hull_meV_per_atom": 193, "magnetic_order": "none"}, "run_times": {"this_property": ["r²SCAN relaxation in a fixed cell for the elastic constants, 6 runs (14 atoms, 75 k-points): from 7 s (6 steps) to 26 s (5 steps) on 16 vCPUs, summing to 83 s.", "r²SCAN relaxation in a fixed cell for the elastic constants, 3 runs (14 atoms, 75 k-points): from 15 s (4 steps) to 23 s (1 step) on 4 vCPUs, summing to 53 s.", "Together these used 26 vCPU-minutes."]}}